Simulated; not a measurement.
{"formula": "TiAu6Al", "space_group": "C2/m", "property": "plasma frequency and Fermi velocity", "method": {"name": "r²SCAN", "program": "The DFT code and BoltzTraP2 26.3.1", "known_error": "In our tests on 28 metals, its plasma frequencies missed the measured ones by 13% in the median and were mostly too high, most of all in the magnets Fe and FeSn, at 1.7 and 2.6 times the measured."}, "notes": ["BoltzTraP2 interpolated the bands from 3122 irreducible k-points. The sums over the Fermi surface are at 300 K, without spin–orbit coupling, averaged over magnetic domains. The plasma frequency is Drude's, unscreened. All electrons are taken to have one mean free path λ, which isn't calculated. Correlations that make electrons heavier are left out.", "These are the figures of the magnetic order that is given, and can change much with that order."], "caution": "The crystal's structure or ground state is in some doubt; see the notes after the results.", "values": {"plasma_frequency_eV": 2.9, "rms_fermi_velocity_1e5_m_per_s": 4.21, "resistivity_times_mean_free_path_1e-16_ohm_m2": 27.2, "lowest_plasma_frequency_eV": 2.33, "highest_plasma_frequency_eV": 3.25, "resistivity_times_mean_free_path_along_best_axis_1e-16_ohm_m2": 21.0, "resistivity_times_mean_free_path_along_worst_axis_1e-16_ohm_m2": 43.9}, "structure": {"cell": {"a": 9.032, "b": 4.208, "c": 7.822, "beta": 115.17}, "sites": [["Ti", "2a", 0, 0, 0], ["Au", "4i", 0.2342, 0, 0.3708], ["Au", "4i", 0.2512, 0, 0.8733], ["Au", "4i", 0.4944, 0, 0.2539], ["Al", "2c", 0, 0, 0.5]], "relaxed_in": "r²SCAN", "starting_structure": "a calculated one from the Alexandria database"}, "ground_state": {"method": "r²SCAN", "program": "dft", "energy_above_hull_meV_per_atom": 57, "magnetic_order": "antiferromagnetic", "kind_of_order_is_decided_in_this_method": false}, "notes_on_the_results": {"notes": ["The plasma frequency is 3.25 eV along b, 3.04 at 17° from a and 2.33 at 17° from the normal to the ab plane, with a root mean square of 2.90. On their own k-mesh, these sums have 0.31 states per eV and atom at the Fermi level.", "The resistivity times λ is 21.0 × 10⁻¹⁶ Ω m² along b, 24.9 at 9° from a and 43.9 at 9° from the normal to the ab plane, with a harmonic mean of 27.2.", "The remaining notes are on the crystal's structure and ground state.", "The magnetic order is undecided, since the lowest states are too close to rank with confidence. Only some starts reach its moments, and DFT often gives such a metal moments that the real one lacks, so this one's may not be real."]}, "run_times": {"this_property": ["r²SCAN single point with band energies, 17 runs (16 atoms, 360 k-points, spin-polarised): from 96 s (bands at 205 k-points) to 2.4 min (bands at 320 k-points) on 16 vCPUs (AMD EPYC), summing to 34 min.", "BoltzTraP2, band interpolation and Boltzmann transport, 4 runs (16 atoms): from 5 s (14 bands, 152 irreducible k-points) to 61 s (14 bands, 3,122 irreducible k-points) on 4 vCPUs (AMD EPYC), summing to 83 s.", "Together these used 9.1 vCPU-hours."]}}